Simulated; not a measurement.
{"formula": "NpSnF6", "space_group": "Fm-3m", "property": "refractive index and optical absorption", "method": {"name": "r²SCAN by independent particles, moved to HSE06's gap, without excitons, local fields, phonons or spin–orbit coupling", "program": "dft", "known_error": "We have no test on magnets, and in our tests on 54 other crystals with direct gaps over 1.2 eV, it missed the refractive index measured below the gap by 3% on average."}, "notes": ["In a magnet one shift for all transitions is crude, and those within an ion's own shell, which colour many such crystals, are missing. Its magnetic order, with its orbitals, has less symmetry than the given structure, and so adds to any difference between polarisations. Domains, or warmth, would average that part out. With Np, spin–orbit coupling could lower the edge by anything from almost nothing to about 1.2 eV, and no value from this spectrum is corrected for that. If p, d or f levels of Np form a band edge, spin–orbit coupling mixes them, which can brighten a weak or forbidden transition, though not one that parity forbids. r²SCAN misplaces the f levels of Np, so the transitions from or to them are unreliable.", "Spin–orbit coupling, which is left out, splits a partly filled f shell, and may change the gap and this spectrum markedly.", "The onsets share the error of HSE06's gap. We have no test on such magnets, and in our tests on four magnetic dioxides of actinides HSE06 missed the measured gap by 0.3 eV on average.", "The remaining notes are on the crystal's structure and ground state.", "A partly filled 5f shell has several states in r²SCAN, and a calculation can end in one that is up to 0.1 eV per atom above the lowest, with another gap and another ranking of the magnetic orders.", "The ground state's moments on neptunium are the spins alone, without the orbital moments that spin–orbit coupling brings. The real moments on neptunium, and their order, may be quite different, or they may vanish.", "r²SCAN puts the filled 5f levels of neptunium too high and the empty ones too low, so the real gap may be much wider than r²SCAN's, as it was by 1.5 to 2 eV in our tests of three dioxides.", "With spin–orbit coupling a gap in r²SCAN is usually too narrow, so it needn't be nearer the real one than the gap without.", "r²SCAN can choose the wrong magnetic order, or give one to a crystal that really has none."], "caution": "Some of these results are doubtful; see the notes after them.", "values": {"refractive_index_at_long_wavelengths": 1.55, "electronic_permittivity": 2.39, "refractive_index_at_589_nm": 1.58, "abbe_number": 22, "onset_of_direct_absorption_at_1_per_μm_eV": 4.45, "onset_above_band_gap_eV": 0.7, "onset_of_direct_absorption_at_10_per_μm_eV": 4.55, "direct_absorption_at_589_nm_per_μm": 0, "efficiency_of_an_ideal_solar_cell_0.5_μm_thick_by_direct_absorption_percent": 0.0}, "structure": {"cell": {"a": 9.109}, "sites": [["Np", "4a", 0, 0, 0], ["Sn", "4b", 0.5, 0.5, 0.5], ["F", "24e", 0.239, 0, 0]], "relaxed_in": "r²SCAN", "starting_structure": "a calculated one from the Alexandria database"}, "ground_state": {"method": "r²SCAN", "program": "dft", "energy_above_hull_meV_per_atom": 113, "magnetic_order": "antiferromagnetic"}, "notes_on_the_results": {"notes": ["Every transition is moved up by 1.66 eV, which makes the least direct gap 3.76 eV, as in HSE06. That is also its band gap.", "The transition across r²SCAN's least direct gap is forbidden or nearly so: its Kane energy 2|p|²/m is under 0.01 eV. No transition at that point up to 3.0 eV higher has a mean Kane energy of 1 eV.", "Direct absorption that is under 1 per μm, but can still matter in a thick piece, begins at the least direct gap of 3.76 eV.", "The polarisations' onsets lie close together: their spread, from where one reaches 1 per μm to where all do, is 0.01 eV.", "Up to 11 eV, the mean ε₂, smoothed by 0.1 eV, has 6 peaks, of which the lowest in energy and the most prominent are 3.7 at 4.7 eV, 1.9 at 5.7 eV, 2.0 at 7.3 eV and 4.7 at 8.0 eV.", "The order of its spins splits polarisations that the given structure makes alike, so the spread of the onsets is unsure, and the birefringence may owe something to that order."]}, "run_times": {"this_property": ["HSE06 single point with band energies, 2 runs (16 atoms, 25 k-points, bands at 5 k-points, spin-polarised): 3.6 to 4.6 min each on 16 vCPUs (Intel Xeon).", "PBEsol+U single point, 2 runs (16 atoms, 16 k-points, spin-polarised): 13 to 15 s each on 4 vCPUs (Intel Xeon).", "PBEsol+U search for the lowest filling of the orbitals (16 atoms, 16 k-points, spin-polarised, light settings): 3.1 min on 4 vCPUs (Intel Xeon).", "r²SCAN single point with independent-particle optics, 2 runs (16 atoms, 108 k-points, spin-polarised): 10 s (1 k-point for the optics, 52 empty bands) and 3.5 min (94 empty bands, k·p interpolation between the k-points) on 16 vCPUs (AMD EPYC).", "Together these used 3.4 vCPU-hours."]}}